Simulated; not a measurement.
{"material": "amorphous Al₆₀Si₄₀ oxynitride with 27% N", "nominal_atomic_percent": {"Al": 24.02, "N": 16.19, "O": 43.77, "Si": 16.01}, "how_its_cells_were_made": "The learned potential PET-MAD-S 1.6 cooled 6 melts of about 100 atoms (starting temperature 3900 to 4100 K) at 86 to 91 K/ps, with its pressure corrected to DFT's, to 45% of their starting temperature, and then to 300 K in a few ps. VASP, in r²SCAN+rVV10 without spin, then relaxed each glass's atoms and volume at 0 K. Springs kept the hot anions from pairing. So fast a quench leaves more disorder than a real glass has, and the composition may really crystallise or unmix.", "cell": "Number 5 of 6. One cell's values scatter about the glass's.", "atoms_in_the_cell": {"Al": 24, "N": 16, "O": 44, "Si": 16}, "structure": {"method": "A learned potential's quench, last relaxed in r²SCAN+rVV10 by our DFT code.", "cubic_cell_side_angstrom": 10.483, "positions_angstrom": {"Al": [[8.33, 7.91, 8.1], [0.79, 1.76, 8.85], [4.91, 5.08, 0.91], [7.5, 7.37, 0.14], [6.03, 2.54, 9.6], [1.13, 8.25, 6.65], [2.95, 6.64, 4.39], [3.76, 8.04, 7.05], [0.19, 5.52, 4.58], [2.22, 4.26, 2.65], [7.21, 4.33, 5.71], [3.73, 3.61, 8.74], [2.48, 9.16, 9.62], [5.1, 0.27, 8.53], [1.19, 1.85, 1.78], [5.16, 9.7, 5.59], [8.37, 1.52, 8.24], [6.18, 6.84, 4.58], [8.39, 4.73, 8.83], [7.98, 4.82, 2.43], [3.42, 1.51, 4.11], [5.7, 5.97, 8.99], [6.51, 1.7, 4.56], [4.8, 8.47, 0.47]], "N": [[3.91, 4.17, 6.99], [4.72, 2.07, 8.3], [7.52, 6.41, 8.9], [6.87, 0.6, 9.11], [8.72, 3.37, 1.41], [4.15, 9.97, 9.9], [10.04, 4.64, 9.7], [6.15, 2.85, 5.88], [4.24, 9.89, 7.13], [8.6, 8.82, 9.77], [5.15, 4.34, 9.71], [3.24, 5.36, 1.58], [3.41, 1.64, 5.9], [5.28, 1.79, 0.79], [7.34, 1.91, 3.0], [8.28, 6.37, 1.37]], "O": [[6.3, 5.66, 6.39], [10.19, 1.34, 2.57], [7.25, 5.04, 4.09], [0.69, 5.07, 7.37], [2.07, 0.72, 8.27], [4.52, 6.59, 7.79], [2.33, 8.31, 8.11], [8.59, 4.51, 6.98], [5.5, 6.77, 0.19], [10.2, 2.6, 7.66], [2.88, 7.96, 3.28], [7.54, 9.01, 7.04], [6.54, 8.95, 0.48], [2.52, 7.26, 5.97], [1.96, 3.4, 9.02], [9.78, 8.14, 2.92], [0.86, 9.39, 10.16], [9.82, 0.48, 8.74], [8.33, 1.11, 6.54], [4.09, 10.14, 4.21], [8.3, 0.55, 0.93], [6.65, 10.46, 5.09], [4.45, 5.8, 4.82], [7.8, 7.52, 4.69], [2.33, 2.52, 3.16], [2.03, 5.9, 9.62], [10.31, 3.94, 5.2], [10.42, 7.21, 5.32], [9.75, 5.52, 3.13], [0.94, 3.76, 1.57], [9.26, 9.61, 5.07], [6.05, 4.14, 1.93], [4.97, 2.08, 3.5], [5.15, 7.99, 5.69], [7.68, 3.08, 8.99], [4.41, 9.69, 1.82], [0.26, 2.09, 0.05], [5.49, 7.83, 3.16], [2.57, 0.97, 1.12], [10.15, 8.36, 7.84], [1.66, 9.87, 6.06], [0.75, 6.71, 1.28], [3.06, 7.85, 0.36], [1.83, 5.35, 4.0]], "Si": [[4.68, 5.5, 6.44], [4.08, 0.55, 0.78], [7.55, 10.12, 10.34], [8.04, 10.13, 6.0], [9.25, 8.1, 4.45], [4.22, 8.83, 3.19], [2.25, 6.44, 0.69], [10.14, 3.93, 6.76], [8.72, 1.74, 2.03], [5.93, 2.49, 2.19], [2.73, 0.33, 6.82], [4.63, 2.64, 6.64], [10.13, 3.58, 0.54], [10.09, 9.41, 9.2], [1.06, 4.81, 8.95], [9.78, 6.76, 2.03]]}}, "density": {"method": "The volume that VASP's r²SCAN+rVV10 gave after the learned potential's quench.", "known_error": "It was 4% from the measured density (root mean square) in 45 oxide glasses and dense films.", "g_per_cm3": 2.92}, "thermal_conductivity": {"method": "Calculated by the harmonic theory of Allen and Feldman, in r²SCAN+rVV10 without spin, by our plane-wave PAW DFT code. That relaxed the cell's atoms again at its volume, to 0.003 eV/Å, and found its force constants by perturbation theory, at 500 eV and Γ. They were interpolated to 4×4×4 wavevectors, with the long-ranged forces of the Born charges. A mode's diffusivity sums its couplings to the others by the heat flux, and we gave that sum's delta function a Gaussian's standard deviation of 1.6 meV, which is four spacings of the lower half of the modes. The modes have Bose–Einstein statistics, and the structure is frozen at every temperature. Anharmonicity, the long free paths of sound waves, any electrons' heat and a film's interfaces are left out.", "known_error": "It usually reads low, and it failed its check on films. For about 55 bulk oxide glasses at room temperature, it gave a median 0.8 of the measured value, and 0.65 to 1.1 for eight in ten. About a quarter of those were measured as diffusivities, which we multiplied by our own heat capacities. For 19 oxide and nitride films the median was 0.8 too, but that range was 0.5 to 1.6, and it predicted the changes between one laboratory's films no better than assuming none. In–Zn and In–Ga–Zn oxides read 0.45 to 0.75, and no oxide of Hf or Zr could be checked. Other temperatures are nearly unchecked, and the cold values can be much lower still, as Si₃N₄'s was at 100 K.", "at_300_k_w_per_m_k": 1.23, "along_x_y_and_z_at_300_k_w_per_m_k": [1.37, 1.18, 1.13], "by_temperature_w_per_m_k": {"100 K": 0.491, "150 K": 0.762, "200 K": 0.965, "250 K": 1.11, "300 K": 1.23, "400 K": 1.37, "500 K": 1.46, "600 K": 1.51}}, "dielectric_response": {"method": "Perturbation theory in r²SCAN+rVV10 by our DFT code, on a shifted 2×2×2 mesh, with the ions' part from the harmonic modes at Γ. One soft mode can dominate that part in a cell.", "known_error": "These weren't themselves checked against measurements. In 356 oxide cells both constants were a median 2% above those of a method in VASP, whose static constant erred by about 25% against measured oxides. That one was 1.6 to 1.8 times too high for five of nine films with much La or Zr, and only 0.4 to 0.6 of the four highest measured constants, those of Nb₂O₅, SrTa₂O₆, LaLuO₃ and a bismuth borate.", "electronic_dielectric_constant": 2.97, "static_dielectric_constant": 7.8, "mean_born_charges_e": {"Al": 2.75, "N": -2.16, "O": -1.84, "Si": 3.1}}, "run_times": ["r²SCAN+rVV10 relaxation, perturbation theory with a field and Allen–Feldman sums in our DFT code (100 atoms): 383 s on 16 vCPUs (AMD EPYC)."]}